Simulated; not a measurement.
{"formula": "Ag2CdSiS4", "space_group": "Pmn2_1", "property": "point defect", "of": {"defect": "Sr on Ag's site"}, "method": {"name": "HSE06 supercell at one k-point, with the atoms held where r²SCAN left them after a search in PBEsol, and corrected for its size", "program": "VASP 6.6.1, with our DFT code for the band gap and the permittivities, and pydefect 0.10.1 for the correction", "known_error": "Twenty donors' levels were 0.13 eV from measured ones on average, but the eight deeper than 0.1 eV were 0.3 off and the worst 1.2."}, "notes": ["Charges from +1 to −1 were calculated, in a supercell of 48 atoms whose images lie 9.7 Å apart. There, at one mean-value k-point, away from Γ, VASP relaxed eight defect structures with PBEsol, and then, with r²SCAN, the best at each charge that the defect held. A relaxation stops, often at its first step in the second functional, once it is predicted to gain under 4 meV more in the first or 8 meV in the second, and that gain is counted. One that runs out of steps may have up to 50 meV left. The size correction (after Kumagai and Oba) uses a static permittivity of 8.1 to 9.3 by axis.", "Only the nearest neighbours are listed, so longer bonds may be left out.", "The remaining notes are on the crystal's structure and ground state.", "r²SCAN puts Cu's and Ag's filled d levels too high, so such a compound's gap is typically 0.6 to 1.1 eV too narrow, and can close."], "caution": "Some of these results are doubtful; see the notes after them.", "values": {"host_band_gap_eV": 2.2, "stable_charges": [1, 0], "further_charges_may_be_stable": true, "transition_levels": [{"charges": "+1/0", "above_valence_band_eV": null, "below_conduction_band_eV": null}]}, "structure": {"cell": {"a": 7.649, "b": 7.043, "c": 6.607}, "sites": [["Ag", "4b", 0.2397, 0.1732, 0], ["Cd", "2a", 0, 0.3631, 0.4813], ["Si", "2a", 0, 0.6766, 0.9833], ["S", "2a", 0, 0.3945, 0.8677], ["S", "2a", 0, 0.6814, 0.3056], ["S", "4b", 0.2263, 0.828, 0.8799]], "relaxed_in": "r²SCAN", "starting_structure": "a calculated one from the Materials Cloud three-dimensional crystals database, as copied in the data set Massive Atomic Diversity"}, "ground_state": {"method": "r²SCAN", "program": "our DFT code", "energy_above_hull_meV_per_atom": 0, "magnetic_order": "none"}, "notes_on_the_results": {"notes": ["VASP then ran HSE06 on two of the defect's structures and on the perfect cell, with the atoms held. Those are the states that were stable in r²SCAN or might become so, and the hybrid hasn't tested any other charge. The valence-band top is the perfect cell's highest level, moved by r²SCAN's step from its k-point to the true top, and the gap of 2.2 eV is HSE06's by our DFT code.", "As the Fermi level rises through the gap, the defect's charge goes from +1 to 0. (+1/0) isn't settled: at a charge of 0, not every starting structure settled in the search for a distortion that traps its electron. It isn't known whether the defect can turn negative.", "Counting from the valence-band top, the study from r²SCAN's energies, in the same gap, has (+1/0) not settled.", "At a charge of +1, it has 4 S at 2.79 to 2.83 Å, where Ag had 4 S at 2.52 to 2.58 Å.", "In HSE06 some of the charge is in a band at a charge of 0, so that state is left out.", "These further numbers aren't settled. A state at a charge of 0 isn't counted, since some of the charge is in a band. If it is counted, then by HSE06's own states, at +1 and 0, (+1/0) lies 0.49 eV inside the conduction band. The energy of so spread an electron depends on the cell. At its one k-point, the perfect crystal's lowest empty level lies 0.81 eV above the conduction-band bottom, and the electron gains up to 0.12 eV by exchange with itself."]}, "run_times": {"this_property": ["Our DFT code, r²SCAN single point (16 atoms, 36 k-points): 16 s on 4 vCPUs (AMD EPYC).", "Our DFT code, HSE06 single point (16 atoms, 36 k-points): 73 s on 16 vCPUs (AMD EPYC).", "Our DFT code, r²SCAN single point with band energies (16 atoms, 54 k-points, bands at 4 k-points): 20 s on 4 vCPUs (AMD EPYC).", "Our DFT code, r²SCAN DFPT Γ-point phonons, permittivity and Born charges with their ground state (16 atoms, 48 k-points, further k-points of its own for the field's response): 98 s on 16 vCPUs (AMD EPYC).", "pydefect, finite-size charge corrections, 9 runs: 2 to 4 s each on 4 vCPUs, summing to 24 s.", "Its runs, timed or not, include those on the perfect crystal, and the semilocal search for the defect's structures."]}}